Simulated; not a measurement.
{"material": "amorphous SiO₂/largely crystalline HfO₂ with an oxide layer of 75% Sr and 25% Al", "family": "dipole layers between amorphous silica and largely crystalline hafnia", "design": {"dopant": "Al", "codopant": "Sr", "share": 75}, "added_cations_1e14_per_cm2": {"Al": 1.81, "Sr": 5.44}, "method": "Learned potentials made this structure. NEP89 quenched the two films, and PET-MAD relaxed them, and then, with every mass set to 25 u, melted the middle of the stack at 5000 K, held it at 3200 K for 4.5 ps, cooled it to 1400 K in 9 ps and then to 100 K, and relaxed it. r²SCAN at 500 eV (PAW, Γ point, dipole correction) then relaxed it for up to 12 steps, towards 0.12 eV/Å. Atoms tagged 0 stayed where the potentials put them, and those tagged 2 moved as one body. The undoped stacks' and crystalline oxides' values were calculated beforehand in the DFT code, with the same PAW files. A threshold shift is the vacuum step of a blank, which is the same stack with a layer of HfO₂, less this stack's.", "check_against_measurements": "This method missed its check: for six elements, differences between mean shifts were 0.32 V off, where 0.25 was allowed and predicting no change gives 0.44. That supports a large change's direction, and not its size. The other quantities are unchecked. Measured with Al alone, in other stacks: +40 mV for each 10¹⁴/cm² (Suarez-Segovia et al., IEEE Electron Device Letters), and +0.12 V for 0.56 nm of its oxide (Zheng et al., IEEE Transactions on Electron Devices, 2022). Measured with Sr alone, in other stacks: the most negative of five caps of unknown dose (Kirsch et al., Applied Physics Letters, 2008), whose shifts were 0.25 to 0.6 V in size (Sivasubramani et al., VLSI Symposium 2007).", "limits": "There is no silicon channel, gate metal or fixed charge, and the layer was put at the interface by hand. The potentials have no explicit long-range electrostatics. PET-MAD's energies favour large dipoles more than r²SCAN's do, so it probably exaggerates differences between layers. The slab's free faces can set its gap. The melt's height is fixed by an assumed volume for each oxide, which the added thickness mostly repeats.", "note": "This is one small glass. Its step scatters from glass to glass by 0.6 to 1.2 V, depending on the layer, so only the mean of many is a prediction. A state's shares are as the DFT code divides it among the atoms, and another division would give other shares.", "zero_of_the_shifts": "The blank only adds HfO₂ to HfO₂, which should shift nothing, yet its vacuum step lies 0.26 ± 0.05 V from that of the stack with no layer, for an unknown cause. So the zero of these shifts is unsure by about that much, and those from the blank were mostly more negative than the measured ones.", "threshold_shift_of_all_cells_V": {"mean": -0.864, "standard_error": 0.083, "cells": 128, "mean_from_the_stack_with_no_layer": -0.599}, "r2SCAN": {"vacuum_step_hafnia_less_silica_eV": -2.643, "slab_gap_eV": 2.872, "highest_filled_state_shares": {"O": 0.96, "Si": 0.04, "Hf": 0.0, "Sr": 0.0, "Al": 0.0}, "lowest_empty_state_shares": {"O": 0.5, "Si": 0.0, "Hf": 0.42, "Sr": 0.07, "Al": 0.0}, "threshold_shift_V": 1.367, "largest_force_left_eV_per_angstrom": 0.453, "dopants": {"Al": {"effective_coordination_number": 4.0, "oxygen_bond_angstrom": 1.747, "share_of_its_oxygens_on_Si": 0.38, "share_of_its_oxygens_on_Hf": 0.62}, "Sr": {"effective_coordination_number": 4.87, "oxygen_bond_angstrom": 2.53, "share_of_its_oxygens_on_Si": 0.36, "share_of_its_oxygens_on_Hf": 0.72}}, "Si_O_Si_bridges": 45, "oxygens_on_one_Si": 7, "O_O_bonds": 0}, "structure_from_the_learned_potentials": {"cell_angstrom": [10.5, 10.5, 29.0], "elements": "O O O O O O Si O Si Si Si O O O O O Si Si Si O O O O O O Si Si Si O O O Si O O O O Si O O O O Si O O O O Si Si O O Si Si O O Si O O O O O Si Si Si Si O O O Si O O O Si O O Hf O O Hf Hf Hf O O O Hf O O O O Hf O O O Hf O O Hf O O O O Hf O Hf O O Hf O O O O O O Hf Hf Hf O Hf Hf O O O Hf Hf O Hf O O O Hf O Hf O O O O O O O O Hf Hf O O Hf O Sr O O O O O Sr Sr Sr Al Sr Al Sr O O O", "tags": "01000110010010111010110110011101111010000110111101110000110000011010101022221112112112212212212122211122122221112211111112221112121121212122221111111111111111111", "positions_angstrom": [[2.609, 7.785, 8.271], [7.276, 4.996, 11.269], [5.663, 5.964, 8.488], [4.306, 8.141, 6.323], [8.296, 1.01, 6.159], [7.679, 9.299, 11.963], [9.179, 9.993, 12.039], [8.242, 5.737, 7.483], [5.286, 4.387, 8.422], [1.068, 8.088, 12.453], [10.488, 8.053, 6.437], [6.395, 3.799, 7.412], [3.19, 2.27, 11.767], [2.153, 3.563, 5.703], [5.473, 3.663, 9.854], [1.288, 9.473, 9.303], [3.67, 3.405, 12.831], [8.825, 5.439, 5.996], [1.27, 7.745, 9.196], [3.838, 4.085, 7.76], [3.859, 1.479, 9.343], [2.581, 4.639, 12.817], [0.274, 1.742, 5.992], [1.225, 6.012, 9.211], [5.804, 0.204, 10.591], [6.728, 1.001, 6.49], [0.624, 3.317, 6.237], [6.199, 10.068, 12.014], [7.991, 6.766, 9.701], [9.64, 10.357, 10.576], [6.477, 1.127, 8.117], [5.229, 0.562, 9.101], [1.189, 6.727, 13.417], [7.246, 2.469, 11.544], [5.162, 3.948, 12.407], [6.797, 8.0, 7.507], [0.78, 4.508, 9.224], [1.538, 8.068, 5.919], [9.853, 0.628, 8.187], [2.889, 5.972, 6.248], [6.051, 10.086, 6.066], [2.541, 5.9, 13.856], [2.026, 3.672, 9.932], [4.785, 4.361, 5.343], [1.237, 1.341, 10.085], [1.233, 7.71, 10.927], [2.609, 2.176, 10.218], [0.286, 0.17, 9.46], [9.567, 6.902, 5.699], [9.762, 4.541, 10.014], [7.618, 1.808, 13.002], [8.72, 5.638, 10.667], [9.976, 4.324, 5.667], [4.895, 9.647, 8.387], [7.15, 6.618, 8.3], [6.222, 2.207, 5.506], [3.886, 6.788, 13.773], [5.231, 8.89, 12.519], [7.487, 4.775, 5.234], [0.604, 3.731, 7.791], [3.409, 4.463, 6.226], [5.507, 8.925, 7.069], [6.265, 3.812, 5.792], [6.282, 3.732, 11.248], [2.267, 9.026, 13.106], [0.049, 7.833, 8.088], [8.972, 0.874, 12.89], [2.859, 7.511, 6.687], [9.262, 6.238, 12.041], [9.984, 9.557, 6.088], [6.37, 0.728, 13.166], [9.77, 0.587, 6.58], [8.782, 3.61, 21.752], [1.789, 8.861, 21.759], [7.032, 10.275, 22.238], [3.532, 1.215, 23.766], [2.34, 5.339, 15.379], [5.801, 9.316, 16.232], [3.297, 0.632, 18.318], [5.284, 2.362, 23.34], [8.84, 6.18, 15.248], [7.025, 7.425, 19.856], [3.538, 8.906, 23.718], [8.939, 8.393, 19.567], [3.215, 1.394, 16.496], [1.785, 6.14, 21.95], [7.035, 6.466, 23.762], [8.711, 6.98, 17.953], [7.034, 5.025, 22.236], [1.785, 3.612, 21.755], [2.104, 4.171, 17.757], [5.287, 3.608, 21.753], [3.533, 10.274, 22.241], [7.05, 4.74, 20.114], [8.784, 8.859, 21.756], [5.149, 3.636, 19.658], [0.035, 6.466, 23.764], [5.282, 0.888, 21.952], [7.034, 1.216, 23.762], [7.04, 10.004, 20.105], [2.404, 3.195, 15.924], [3.453, 4.72, 20.13], [8.783, 2.363, 23.337], [3.535, 3.657, 23.712], [0.252, 7.482, 19.436], [1.786, 7.61, 23.342], [1.784, 0.889, 21.951], [0.033, 1.217, 23.764], [3.536, 6.464, 23.762], [3.708, 2.272, 19.457], [8.509, 9.455, 17.898], [5.202, 10.072, 18.173], [0.034, 10.276, 22.24], [3.534, 5.025, 22.236], [7.04, 5.957, 18.418], [0.213, 8.352, 15.974], [7.273, 0.564, 18.394], [1.776, 3.382, 19.632], [9.023, 1.627, 18.45], [1.463, 1.574, 18.497], [3.604, 7.501, 19.433], [5.285, 7.612, 23.338], [1.784, 2.362, 23.34], [0.033, 8.907, 23.715], [5.295, 8.614, 19.637], [3.528, 10.002, 20.158], [6.628, 2.339, 19.074], [8.784, 0.886, 21.95], [1.893, 8.56, 19.664], [5.282, 8.86, 21.753], [8.89, 7.944, 16.149], [10.5, 4.653, 19.773], [5.285, 6.137, 21.947], [2.15, 9.5, 17.926], [7.032, 8.908, 23.712], [7.254, 8.607, 15.112], [7.034, 3.659, 23.714], [6.688, 0.653, 16.463], [0.031, 3.658, 23.711], [0.034, 5.026, 22.237], [8.785, 7.612, 23.341], [8.785, 6.138, 21.95], [0.007, 2.308, 20.351], [8.83, 3.411, 19.631], [5.793, 7.591, 17.531], [0.011, 5.462, 17.335], [0.672, 2.948, 15.285], [10.192, 8.961, 12.801], [7.837, 2.948, 14.094], [3.76, 2.979, 14.381], [10.491, 9.968, 20.027], [7.248, 7.041, 13.127], [1.672, 10.072, 15.415], [9.953, 4.542, 13.738], [10.492, 1.011, 19.214], [6.778, 3.083, 16.201], [3.887, 8.526, 13.554], [3.628, 6.238, 17.37], [5.454, 4.713, 17.893], [4.155, 9.187, 15.183], [8.336, 4.372, 17.879]]}, "structure_after_r2SCAN": {"cell_angstrom": [10.5, 10.5, 29.0], "elements": "O O O O O O Si O Si Si Si O O O O O Si Si Si O O O O O O Si Si Si O O O Si O O O O Si O O O O Si O O O O Si Si O O Si Si O O Si O O O O O Si Si Si Si O O O Si O O O Si O O Hf O O Hf Hf Hf O O O Hf O O O O Hf O O O Hf O O Hf O O O O Hf O Hf O O Hf O O O O O O Hf Hf Hf O Hf Hf O O O Hf Hf O Hf O O O Hf O Hf O O O O O O O O Hf Hf O O Hf O Sr O O O O O Sr Sr Sr Al Sr Al Sr O O O", "tags": "01000110010010111010110110011101111010000110111101110000110000011010101022221112112112212212212122211122122221112211111112221112121121212122221111111111111111111", "positions_angstrom": [[2.609, 7.785, 8.271], [7.302, 4.922, 11.174], [5.663, 5.964, 8.488], [4.306, 8.141, 6.323], [8.296, 1.01, 6.159], [7.566, 9.326, 11.861], [9.103, 9.924, 11.951], [8.242, 5.737, 7.483], [5.286, 4.387, 8.422], [0.935, 8.041, 12.378], [10.488, 8.053, 6.437], [6.395, 3.799, 7.412], [3.212, 2.232, 11.668], [2.153, 3.563, 5.703], [5.448, 3.616, 9.834], [1.323, 9.491, 9.28], [3.71, 3.399, 12.658], [8.825, 5.439, 5.996], [1.264, 7.753, 9.169], [3.838, 4.085, 7.76], [3.806, 1.48, 9.223], [2.747, 4.709, 12.544], [0.274, 1.742, 5.992], [1.265, 6.008, 9.174], [5.71, 0.301, 10.574], [6.728, 1.001, 6.49], [0.624, 3.317, 6.237], [6.108, 10.122, 11.962], [7.979, 6.77, 9.709], [9.628, 10.282, 10.52], [6.477, 1.127, 8.117], [5.194, 0.584, 9.051], [1.132, 6.656, 13.271], [7.381, 2.39, 11.367], [5.294, 3.774, 12.392], [6.797, 8.0, 7.507], [0.804, 4.515, 9.197], [1.538, 8.068, 5.919], [9.853, 0.628, 8.187], [2.889, 5.972, 6.248], [6.051, 10.086, 6.066], [2.504, 5.869, 13.658], [2.037, 3.667, 9.902], [4.785, 4.361, 5.343], [1.198, 1.346, 10.082], [1.103, 7.701, 10.855], [2.587, 2.156, 10.13], [0.288, 0.156, 9.436], [9.567, 6.902, 5.699], [9.792, 4.534, 9.975], [7.684, 1.78, 12.861], [8.741, 5.611, 10.613], [9.976, 4.324, 5.667], [4.895, 9.647, 8.387], [7.15, 6.618, 8.3], [6.222, 2.207, 5.506], [3.801, 6.831, 13.744], [5.108, 8.975, 12.466], [7.487, 4.775, 5.234], [0.604, 3.731, 7.791], [3.409, 4.463, 6.226], [5.507, 8.925, 7.069], [6.265, 3.812, 5.792], [6.36, 3.631, 11.155], [2.11, 9.019, 12.994], [0.049, 7.833, 8.088], [8.978, 0.788, 12.844], [2.859, 7.511, 6.687], [9.236, 6.194, 12.008], [9.984, 9.557, 6.088], [6.353, 0.802, 13.095], [9.77, 0.587, 6.58], [8.59, 3.531, 21.474], [1.597, 8.782, 21.48], [6.84, 10.196, 21.959], [3.34, 1.136, 23.488], [2.178, 5.188, 15.107], [5.614, 9.259, 16.034], [3.155, 0.569, 18.072], [5.092, 2.283, 23.062], [8.679, 6.225, 15.009], [6.818, 7.338, 19.584], [3.345, 8.827, 23.439], [8.673, 8.378, 19.294], [3.347, 1.477, 16.314], [1.593, 6.06, 21.671], [6.843, 6.387, 23.483], [8.473, 7.002, 17.678], [6.842, 4.946, 21.957], [1.592, 3.532, 21.476], [1.853, 4.15, 17.523], [5.095, 3.529, 21.475], [3.341, 10.195, 21.962], [6.818, 4.714, 19.844], [8.592, 8.78, 21.477], [4.979, 3.561, 19.384], [-0.157, 6.386, 23.485], [5.09, 0.809, 21.673], [6.842, 1.137, 23.483], [6.894, 9.909, 19.827], [2.273, 3.126, 15.752], [3.294, 4.648, 19.855], [8.591, 2.284, 23.058], [3.343, 3.578, 23.433], [0.036, 7.468, 19.138], [1.594, 7.531, 23.063], [1.592, 0.81, 21.672], [-0.159, 1.138, 23.486], [3.344, 6.385, 23.484], [3.548, 2.184, 19.232], [8.258, 9.441, 17.616], [5.04, 10.013, 17.963], [-0.158, 10.197, 21.961], [3.342, 4.946, 21.957], [6.875, 5.851, 18.128], [-0.01, 8.53, 15.7], [7.086, 0.562, 18.134], [1.58, 3.314, 19.379], [8.86, 1.553, 18.141], [1.309, 1.534, 18.154], [3.381, 7.444, 19.129], [5.093, 7.532, 23.059], [1.592, 2.283, 23.061], [-0.159, 8.828, 23.436], [5.104, 8.511, 19.368], [3.328, 9.931, 19.891], [6.582, 2.265, 19.088], [8.592, 0.807, 21.671], [1.688, 8.534, 19.373], [5.09, 8.78, 21.474], [8.71, 7.987, 15.884], [10.373, 4.617, 19.649], [5.093, 6.058, 21.668], [1.954, 9.496, 17.653], [6.84, 8.829, 23.433], [7.045, 8.595, 14.874], [6.842, 3.58, 23.435], [6.44, 0.624, 16.24], [-0.161, 3.579, 23.432], [-0.158, 4.947, 21.958], [8.593, 7.532, 23.062], [8.593, 6.059, 21.671], [-0.164, 2.23, 20.023], [8.605, 3.278, 19.369], [5.569, 7.518, 17.287], [-0.13, 5.606, 17.395], [0.715, 2.47, 14.968], [10.03, 8.845, 12.738], [7.834, 2.938, 13.935], [3.72, 3.025, 14.23], [10.298, 9.934, 19.742], [7.151, 7.018, 12.922], [1.367, 10.318, 15.123], [9.85, 4.525, 13.72], [10.337, 0.946, 18.867], [5.899, 2.732, 15.345], [3.738, 8.571, 13.453], [3.483, 6.166, 17.086], [5.285, 4.582, 17.584], [3.95, 9.27, 15.052], [8.286, 4.396, 17.741]]}, "run_times": ["melt and quench of 2 cells with the learned potential PET-MAD, 64 runs (161 atoms): 2,512 to 5,317 s each on 4 vCPUs (AMD EPYC, Intel Xeon).", "r²SCAN relaxation, 128 runs (161 atoms): 124 to 1,238 s each on 16 vCPUs (AMD EPYC, Intel Xeon).", "HSE06 single point, 4 runs (161 atoms): 548 to 778 s each on 16 vCPUs (AMD EPYC, Intel Xeon)."]}